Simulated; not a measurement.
{"formula": "Li3BO3", "space_group": "P2_1/c", "property": "point defect", "of": {"defect": "O vacancy", "site": ["O", "4e", 0.4728, 0.1375, 0.4015]}, "method": {"name": "HSE06 supercell at one k-point, with the atoms held where r²SCAN left them after a search in PBEsol, and corrected for its size", "program": "VASP 6.6.1, with our DFT code for the band gap and the permittivities, and pydefect 0.10.1 for the correction", "known_error": "Seven anion vacancies' levels were 0.5 eV from measured ones on average."}, "notes": ["The remaining notes are on the crystal's structure and ground state.", "The gap in r²SCAN is typically 20 to 30% too narrow, by our tests."], "caution": "Some of these results are doubtful; see the notes after them.", "structure": {"cell": {"a": 3.24, "b": 9.143, "c": 8.272, "beta": 101}, "sites": [["Li", "4e", 0.0087, 0.2324, 0.4826], ["Li", "4e", 0.2239, 0.0231, 0.8879], ["Li", "4e", 0.4076, 0.5729, 0.8671], ["B", "4e", 0.302, 0.1861, 0.2458], ["O", "4e", 0.1363, 0.1736, 0.7215], ["O", "4e", 0.2725, 0.0935, 0.1118], ["O", "4e", 0.4728, 0.1375, 0.4015]], "relaxed_in": "r²SCAN", "starting_structure": "a measured one from the Crystallography Open Database"}, "values": {"host_band_gap_eV": 7.27, "stable_charges": [2, 1, 0, -1, -2], "transition_levels": [{"charges": "+2/+1", "above_valence_band_eV": 2.92, "below_conduction_band_eV": 4.35}, {"charges": "+1/0", "above_valence_band_eV": 3.38, "below_conduction_band_eV": 3.89}, {"charges": "0/-1", "above_valence_band_eV": 6.67, "below_conduction_band_eV": 0.6}, {"charges": "-1/-2", "above_valence_band_eV": 6.81, "below_conduction_band_eV": 0.46}]}, "ground_state": {"method": "r²SCAN", "program": "our DFT code", "energy_above_hull_meV_per_atom": 0, "magnetic_order": "none"}, "notes_on_the_results": {"notes": ["Charges from +2 to −2 were calculated, in a supercell of 112 atoms whose images lie 9.5 Å apart. There, at one mean-value k-point, away from Γ, VASP relaxed eleven defect structures with PBEsol, and then, with r²SCAN, the best at each charge that the defect held. A relaxation stops, often at its first step in the second functional, once it is predicted to gain under 4 meV more in the first or 8 meV in the second, and that gain is counted. One that runs out of steps may have up to 50 meV left. The size correction (after Kumagai and Oba) uses a static permittivity of 5.3 to 8.5 by axis. Of three sites it is on the one that is lowest at a charge of +2, by 0.03 and 0.28 eV in PBEsol. Its other charges were started only there, and on another site its levels may differ.", "VASP then ran HSE06 on five of the defect's structures and on the perfect cell, with the atoms held. Those are the states that were stable in r²SCAN or might become so, and the hybrid hasn't tested any other charge. The valence-band top is the perfect cell's highest level, moved by r²SCAN's step from its k-point to the true top, and the gap of 7.3 eV is HSE06's by our DFT code.", "As the Fermi level rises through the gap, the defect's charge goes from +2 to +1, then 0, then −1, then −2. (+2/+1) lies 2.92 eV above the valence-band top and 4.35 eV below the conduction-band bottom. (+1/0) lies 3.38 eV above the valence-band top and 3.89 eV below the conduction-band bottom. (0/−1) lies 6.67 eV above the valence-band top and 0.60 eV below the conduction-band bottom. (−1/−2) lies 6.81 eV above the valence-band top and 0.46 eV below the conduction-band bottom.", "Counting from the valence-band top, the study from r²SCAN's energies, in the same gap, has (+2/+1) at 2.77 eV; (+1/0) at 3.42 eV; (0/−1) at 6.62 eV; (−1/−2) at 6.92 eV.", "At a charge of +2, its nearest B (at first 1.37 Å away) moves about 0.3 Å outwards. At a charge of +1, with one unpaired electron and 46% of the atoms' spin on one B, its nearest B (at first 1.37 Å away) moves about 0.05 Å outwards. At a charge of 0, its nearest B (at first 1.37 Å away) moves about 0.1 Å inwards. At a charge of −1, with one unpaired electron and 39% of the atoms' spin on one B, its nearest B (at first 1.37 Å away) moves about 0.2 Å inwards. At a charge of −2, its nearest B (at first 1.37 Å away) moves about 0.1 Å inwards.", "The charge −1 is stable by only 0.07 eV, which is within this method's error, so it may not be stable at all. In the study in r²SCAN, the last electron at a charge of −1 and −2 is bound hardly more deeply, if at all, than one that traps itself in the perfect crystal, which gains 1.02 eV with its self-interaction avoided. So it may belong or pass to the host, and those charges may not be stable. HSE06 often makes so wide a gap too narrow, by a few tenths of an eV or, in the widest, by over 2 eV, so levels may lie further from one edge or both than is given, and one just inside the true gap may be missed."]}, "run_times": {"this_property": ["Our DFT code, r²SCAN single point (28 atoms, 48 k-points): 10 s on 4 vCPUs (AMD EPYC).", "Our DFT code, HSE06 single point (28 atoms, 20 k-points): 38 s on 16 vCPUs (AMD EPYC).", "Our DFT code, r²SCAN single point with band energies (28 atoms, 108 k-points, bands at 4 k-points): 7 s on 16 vCPUs (AMD EPYC).", "Our DFT code, r²SCAN DFPT Γ-point phonons, permittivity and Born charges with their ground state (28 atoms, 48 k-points, further k-points of its own for the field's response): 37 s on 16 vCPUs (AMD EPYC).", "pydefect, finite-size charge corrections, 18 runs: 2 to 3 s each on 4 vCPUs, summing to 37 s.", "Its runs, timed or not, include those on the perfect crystal, and the semilocal search for the defect's structures."]}}